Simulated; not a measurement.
{"formula": "CaTeO3", "space_group": "P2_1/c", "property": "band gap", "method": {"name": "HSE06, without phonons or spin–orbit coupling, but for the values that name the coupling", "program": "dft"}, "notes": ["The change that spin–orbit coupling makes to the gap is from HSE06 made self-consistent with it.", "The remaining notes are on the crystal's structure and ground state.", "A real form can lie above another if it is made at high pressure or temperature. DFT can also misrank two forms, as r²SCAN puts rutile above anatase, and hcp Co above bcc."], "caution": "The crystal's structure or ground state is in some doubt; see the notes after the results.", "values": {"band_gap_eV": 4.44, "gap_type": "direct", "valence_top_at": "Γ", "conduction_bottom_at": "Γ", "least_direct_gap_eV": 4.44, "band_gap_with_spin_orbit_eV": 4.43, "least_direct_gap_with_spin_orbit_eV": 4.43}, "structure": {"cell": {"a": 8.51, "b": 5.687, "c": 22.642, "beta": 110.7}, "sites": [["Ca", "4e", 0.0046, 0.1551, 0.3163], ["Ca", "4e", 0.021, 0.2304, 0.0587], ["Ca", "4e", 0.2963, 0.1709, 0.2237], ["Te", "4e", 0.2566, 0.6618, 0.336], ["Te", "4e", 0.3093, 0.2467, 0.4875], ["Te", "4e", 0.3263, 0.7329, 0.1255], ["O", "4e", 0.0771, 0.7405, 0.8589], ["O", "4e", 0.1473, 0.5846, 0.6292], ["O", "4e", 0.154, 0.0707, 0.7757], ["O", "4e", 0.193, 0.0082, 0.0082], ["O", "4e", 0.1631, 0.0216, 0.4976], ["O", "4e", 0.2079, 0.6023, 0.7744], ["O", "4e", 0.2367, 0.046, 0.6454], ["O", "4e", 0.245, 0.2753, 0.4006], ["O", "4e", 0.4689, 0.6582, 0.7046]], "relaxed_in": "r²SCAN", "starting_structure": "a measured one from the Crystallography Open Database"}, "ground_state": {"method": "r²SCAN", "program": "dft", "energy_above_hull_meV_per_atom": 15, "band_gap_eV": 3.6, "band_gap_with_spin_orbit_eV": 3.6, "magnetic_order": "none"}, "notes_on_the_results": {"notes": ["The remaining notes are on the crystal's structure and ground state.", "The crystal lies 15 meV per atom above another structure of this formula, in space group P4_3."], "on_the_method": {"known_error": "In our tests on crystals other than halides to which it gave 4 to 6 eV, HSE06 missed 14 measured band gaps by 0.4 eV on average, nearly always too narrow, and 28 edges of absorption by as much, either way."}}, "run_times": {"this_property": ["HSE06 single point with band energies (60 atoms, 6 k-points, bands at 6 k-points): 1.8 min on 32 vCPUs (AMD EPYC).", "HSE06 single point (60 atoms, 6 k-points): 27 s on 32 vCPUs (AMD EPYC).", "HSE06+SOC single point (60 atoms, 6 k-points): 3.9 min on 32 vCPUs (AMD EPYC).", "Together these used 3.3 vCPU-hours."]}}